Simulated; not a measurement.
{"formula": "Sr7Ca5", "space_group": "Cmmm", "property": "plasma frequency and Fermi velocity", "method": {"name": "r²SCAN", "program": "The DFT code and BoltzTraP2 26.3.1", "known_error": "In our tests on 28 metals, its plasma frequencies missed the measured ones by 13% in the median and were mostly too high, most of all in the magnets Fe and FeSn, at 1.7 and 2.6 times the measured."}, "notes": ["BoltzTraP2 interpolated the bands from 1144 irreducible k-points. The sums over the Fermi surface are at 300 K, without spin–orbit coupling. The plasma frequency is Drude's, unscreened. All electrons are taken to have one mean free path λ, which isn't calculated. Correlations that make electrons heavier are left out."], "caution": "The crystal's structure or ground state is in some doubt; see the notes after the results.", "values": {"plasma_frequency_eV": 1.7, "rms_fermi_velocity_1e5_m_per_s": 3.76, "resistivity_times_mean_free_path_1e-16_ohm_m2": 75.0, "lowest_plasma_frequency_eV": 1.59, "highest_plasma_frequency_eV": 1.75, "resistivity_times_mean_free_path_along_best_axis_1e-16_ohm_m2": 70.7, "resistivity_times_mean_free_path_along_worst_axis_1e-16_ohm_m2": 82.5}, "structure": {"cell": {"a": 9.239, "b": 28.424, "c": 4.59}, "sites": [["Sr", "2a", 0, 0, 0], ["Sr", "4i", 0, 0.1713, 0], ["Sr", "8q", 0.2359, 0.4132, 0.5], ["Ca", "2b", 0.5, 0, 0], ["Ca", "4f", 0.25, 0.25, 0.5], ["Ca", "4i", 0, 0.3244, 0]], "relaxed_in": "r²SCAN", "starting_structure": "a calculated one from the Alexandria database"}, "ground_state": {"method": "r²SCAN", "program": "dft", "energy_above_hull_meV_per_atom": 10, "magnetic_order": "none"}, "notes_on_the_results": {"notes": ["The plasma frequency is 1.75 eV along b, 1.75 along a and 1.59 along c, with a root mean square of 1.70. On their own k-mesh, these sums have 0.39 states per eV and atom at the Fermi level.", "The resistivity times λ is 70.7 × 10⁻¹⁶ Ω m² along c, 72.9 along a and 82.5 along b, with a harmonic mean of 75.0.", "The remaining notes are on the crystal's structure and ground state.", "The crystal's relaxation moved far from the starting structure.", "No moments are counted, by the atomic spheres and the net moment, but the run that gives the ground state's energy is spin-polarised, which the real crystal may not be. Its spin density's absolute value adds up to 0.43 μB per atom. Other results here may be for a state without spin."]}, "run_times": {"this_property": ["r²SCAN single point with band energies, 22 runs (12 atoms): from 11 s (72 k-points, bands at 33 k-points) to 3.2 min (144 k-points, bands at 320 k-points, spin-polarised) on 16 vCPUs (AMD EPYC), summing to 33 min.", "BoltzTraP2, band interpolation and Boltzmann transport, 5 runs (12 atoms): from 2 s (26 bands, 33 irreducible k-points) to 12 s (26 bands, 1,144 irreducible k-points) on 4 vCPUs (AMD EPYC), summing to 28 s.", "Together these used 8.8 vCPU-hours."]}}